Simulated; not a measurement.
{"formula": "CdCl2", "space_group": "R-3m", "property": "electric field gradients and quadrupole couplings", "method": {"name": "r²SCAN+rVV10", "program": "dft", "known_error": "In our tests on 74 crystals, 83 quadrupole couplings of various elements lay typically 10% from the measured ones, and within 25% four times in five, though small ones can be far off."}, "notes": ["The gradients are for atoms at rest. Vzz is the tensor's principal value of largest size. A coupling is the size of eQVzz/h, for the isotope's tabulated quadrupole moment Q (Stone, IAEA, INDC(NDS)-0833, 2021).", "The remaining notes are on the crystal's structure and ground state.", "The gap of a halide in r²SCAN+rVV10 is typically 25 to 35% too narrow, by our tests."], "structure": {"cell": {"a": 3.833, "c": 17.45}, "sites": [["Cd", "3a", 0, 0, 0], ["Cl", "6c", 0, 0, 0.2511]], "relaxed_in": "r²SCAN+rVV10", "starting_structure": "a measured one from the Crystallography Open Database"}, "values": {"sites": {"Cd": {"Vzz_1e21_V_per_m2": 1.93, "asymmetry": 0.0}, "Cl": {"Vzz_1e21_V_per_m2": -2.95, "asymmetry": 0.0, "Vzz_axis": "along c", "isotope": "35Cl", "quadrupole_coupling_size_MHz": 5.82, "highest_NQR_line_MHz": 2.91}}}, "ground_state": {"method": "r²SCAN+rVV10", "program": "dft", "energy_above_hull_meV_per_atom": 0, "magnetic_order": "none"}, "notes_on_the_results": {"notes": ["By Löwdin's projections, Cl's p orbital along the axis of Vzz holds 1.91 electrons, and the two across it 1.87 each on average. These counts move charge from anions to cations, so they compare only between sites with like neighbours, and to about 0.03 electron. In our tests an imbalance of under 0.2 electron followed the gradient poorly."]}, "run_times": {"this_property": ["r²SCAN+rVV10 single point with electric field gradients (3 atoms, 500 k-points): 6 s on 4 vCPUs (AMD EPYC).", "r²SCAN+rVV10 single point (3 atoms, 500 k-points): 6 s on 4 vCPUs (AMD EPYC).", "Together these used 48 vCPU-seconds."]}}